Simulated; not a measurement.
{"formula": "Sr3IrGa", "space_group": "Pmmn", "property": "optical response and colour of a metal", "method": {"name": "r²SCAN", "program": "dft", "known_error": "In our tests on 21 metals, its reflectance near 633 nm missed the measured one by 4 percentage points in the median, but by 19 to 28 in copper, TiN and AuAl₂, and in an earlier test by 38 in VN."}, "notes": ["The spectrum is that of independent particles, without local fields or spin–orbit coupling. The free electrons' damping isn't calculated, but taken as 0.1 eV. The transitions between bands are smeared by 0.1 eV, and their lifetimes, which would smooth peaks and dips, are left out.", "A reflectance is a flat surface's at normal incidence, and the colour is that of its mirror reflection in daylight. They and ε are means over polarisations. The film is free-standing and has that mean ε, and the sunlight is AM1.5G. The sphere is far smaller than the wavelength, and a value for a range is a mean over photon energy. The dip is the lowest clear local minimum from 390 to 750 nm, and its place is only rough.", "The lowest plasmon is taken as the first energy at which ε₁ rises through zero with an ε₂ under 2, or under 5 if that zero is sharp. The strongest peak of energy loss can lie far higher. Over 8 eV ε₁ often grazes zero, so the plasmon can be many eV wide, and another zero could have counted. Its energy hasn't been tested against measurement."], "values": {"unscreened_plasma_energy_of_free_electrons_eV": 3.01, "least_unscreened_plasma_energy_over_polarisations_eV": 1.62, "polarisation_of_plasmon_and_onset": "along c", "lowest_plasmon_eV": 10.04, "interband_onset_eV": null, "reflectance_percent": {"450 nm": 41, "550 nm": 41, "633 nm": 48, "650 nm": 49}, "permittivity_at_633_nm": {"ε1": -2.9, "ε2": 9.1}, "dip_in_reflectance": {"wavelength_nm": 500, "reflectance_percent": 40}, "interband_ε2": {"0.5 eV": 41, "0.75 eV": 24, "1 eV": 23, "1.25 eV": 19, "1.5 eV": 15, "2 eV": 8.5, "3 eV": 8.9, "5 eV": 2.8}, "plasmonic_quality_−ε1/ε2_at_633_nm": 0.32, "colour_CIELAB": {"L*": 71, "a*": 4, "b*": 1, "C*": 5}, "sunlight_absorbed_by_an_opaque_piece_percent": 48, "daylight_through_a_10_nm_film_percent": 45, "width_of_hyperbolic_range_eV": 0.0, "absorption_of_a_small_sphere_in_water_um2_per_um3": {"400 to 700 nm": 25, "700 to 1350 nm": 8.7}, "mean_interband_ε2_from_800_to_2500_nm": 23}, "structure": {"origin_choice": 2, "cell": {"a": 4.618, "b": 9.895, "c": 6.926}, "sites": [["Sr", "2a", 0.25, 0.25, 0.2351], ["Sr", "4e", 0.25, 0.0557, 0.7754], ["Ir", "2b", 0.25, 0.75, 0.0703], ["Ga", "2b", 0.25, 0.75, 0.4191]], "relaxed_in": "r²SCAN", "starting_structure": "a calculated one from the Alexandria database"}, "ground_state": {"method": "r²SCAN", "program": "dft", "energy_above_hull_meV_per_atom": 110, "magnetic_order": "none"}, "notes_on_the_results": {"notes": ["The free electrons' plasma energy is 3.01 eV (3.4 along a, 1.6 along b and 3.6 along c). The plasmon is given for light polarised along c, where the crystal conducts best. With the transitions between bands, the lowest plasmon lies at 10.04 eV, where that polarisation's ε₁ rises through zero and ε₂, with the free electrons' part, is 0.75. By axis, the lowest plasmons are: none under 8 eV (a zero at 1.83 eV is too damped) along a, 7.50 eV (a zero at 0.28 eV is too damped) along b and none under 8 eV along c.", "Up to 8 eV, the mean ε₂ of the transitions between bands has a local peak of 2.9 at 6.7 eV. For light polarised along c, the ε₂ of the transitions between bands is already over 1 at 0.3 eV, the lowest energy that is looked at, so no onset is given. A clear window, in which it stays under 1 just above the plasmon, is looked for only where the plasmon lies under 5 eV.", "At 633 nm, by axis, ε is 0.56 + 7.0i along a, −2.2 + 11i along b and −6.9 + 9.2i along c. Depending on the polarisation, it reflects 35% along a, 48% along b and 61% along c, a contrast of 26 points.", "Between 0.5 and 5 eV, a small sphere of it in water absorbs with its most prominent peak at 4.87 eV, where its cross-section for each volume is 124 μm² per μm³ and ε is −2.3 + 2.4i for the polarisation that absorbs most. The sphere's plasmon needs ε₁ near −3.5 and a small ε₂.", "From 1.83 eV to 3.81 eV, ε₁ is negative for one polarisation and positive for another, and that is the widest of several such stretches. But to count as hyperbolic it has to be larger in size than ε₂ in both, and no such range is 0.05 eV wide. Within that stretch it comes nearest at 2.16 eV, where ε is 2.7 + 6.8i along a, −0.75 + 10i along b and −3.4 + 8.5i along c."]}, "run_times": {"this_property": ["r²SCAN single point with independent-particle optics (10 atoms, 210 k-points, 105-point k-mesh for the optics, 187 bands, k·p interpolation between the k-points): 1.7 min on 4 vCPUs (AMD EPYC)."]}}